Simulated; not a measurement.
{"formula": "KNaMnSi4O10", "space_group": "P-1", "property": "relaxed structure and formation energy", "method": {"name": "r²SCAN+U (U = 1.7 eV on Mn)", "program": "dft", "known_error": "On oxides and halides with a U in our tests, it missed measured formation enthalpies by 0.03 eV per atom and volumes by 1% on average. Its competing phases and elements may have used any of our builds. Put on one zero, their energies agreed within 0.13 meV per atom in nine of ten, but about one magnetic run in fifty ended in another state."}, "notes": ["A learned potential took the relaxation's first steps, and DFT finished it. No distortion of lower symmetry was looked for, except any that an order of spins or orbitals brings, so the crystal may be unstable against one.", "The hull is built from a list of measured and predicted phases of these elements, in the same method. Most of those were relaxed by a learned potential and then loosely by DFT, which in a few left the potential's cell as it was.", "The energies of the metals with a U, and of O₂, F₂ and Cl₂, each have a shift that is fitted to measured formation enthalpies.", "A label such as Si1 counts that element's sites, in the structure's order.", "Our list of phases has no other structure of this formula, so none was compared.", "In our tests on oxides of divalent Mn or Ni, the gap in r²SCAN with a U was mostly too narrow, by up to 1.8 eV.", "r²SCAN+U can choose the wrong magnetic order, or give one to a crystal that really has none."], "values": {"formation_energy_eV_per_atom": -2.867, "energy_above_hull_meV_per_atom": 0, "band_gap_eV": 3.19, "gap_is_direct": true, "least_direct_gap_eV": 3.19, "density_g_per_cm3": 2.73, "volume_Å3_per_atom": 13.95, "magnetic_order": "antiferromagnetic", "kind_of_order_is_decided_in_this_method": true, "net_moment_μB_per_formula_unit": 0.0, "dimensions_of_bonding": 3, "is_polar": false, "nearest_neighbours_Å": {"Si–O": 1.58, "Mn–O": 2.08, "Na–O": 2.39, "K–O": 2.74}, "neighbours": {"K": "11 O at 2.74 to 3.61 Å and 3 Si (1 at 3.45, 1 at 3.49 and 1 at 3.51 Å) [3 more O at 4.07 to 4.15 Å]", "Na": "7 O (5 at 2.39 to 2.62 and 2 at 3.06 to 3.10 Å)", "Mn": "5 O at 2.08 to 2.29 Å", "Si1, Si2, Si3 and Si4": "4 O at 1.58 to 1.64 Å [SiO₄ tetrahedron, angles 102 to 115°]", "O1": "1 Si at 1.58 Å, 1 Mn at 2.11 Å (Si–O–Mn 130°) and 2 Na at 2.39 and 2.62 Å", "O2": "2 Si at 1.63 and 1.64 Å (137° apart) and 2 K at 2.74 and 3.15 Å", "O3": "2 Si at 1.64 Å (136° apart), 1 K at 2.78 Å and 1 Na at 3.06 Å", "O4 and O8": "1 Si at 1.58 Å, 1 Mn at 2.08 to 2.14 Å (Si–O–Mn 122 to 127°), 1 Na at 2.39 to 2.44 Å and 1 K at 2.99 to 3.01 Å", "O5 and O9": "2 Si at 1.63 to 1.64 Å (133 to 151° apart) and 1 K at 2.93 to 3.03 Å", "O6": "2 Si at 1.63 and 1.64 Å (151° apart) and 3 K (1 at 2.74, 1 at 3.49 and 1 at 3.55 Å)", "O7": "2 Si at 1.63 and 1.64 Å (136° apart) and 1 Na at 3.10 Å", "O10": "1 Si at 1.59 Å, 2 Mn at 2.15 and 2.29 Å and 1 Na at 2.50 Å"}, "shortest_distances_of_other_pairs_Å": {"Si–Si": 3.01, "Mn–Si": 3.25, "Na–Si": 3.27, "Mn–Mn": 3.34, "Na–Mn": 3.4, "Na–Na": 3.45}, "lowest_mixture_of_other_formulas": [{"formula": "K2MnSi4O10", "space_group": "P-1", "share_of_atoms": 0.5, "formation_energy_eV_per_atom": -2.874, "structure_is_by_analogy": true}, {"formula": "Na2MnSi4O10", "space_group": "P-1", "share_of_atoms": 0.5, "formation_energy_eV_per_atom": -2.842, "structure_is_by_analogy": true}], "energy_above_that_mixture_meV_per_atom": -9}, "measured": ["Measured at an unlisted temperature: a = 6.985 Å, b = 8.183 Å, c = 9.975 Å, α = 105.70°, β = 99.51° and γ = 114.58° (Journal of Solid State Chemistry 182, 253, 2009; COD 9017517). The relaxed volume is 0.2% larger. In the measured cell, the relaxed fractional coordinates put every atom within 0.12 Å of its measured place.", "Measured: density 2.71 g/cm³ (manaksite, calculated from X-ray cell).", "Measured: volume 13.92 Å³/atom (diffraction)."], "structure": {"cell": {"a": 7, "b": 8.171, "c": 9.989, "alpha": 105.76, "beta": 99.28, "gamma": 114.69}, "sites": [["K", "2i", 0.1652, 0.2982, 0.491], ["Na", "2i", 0.1604, 0.6257, 0.9105], ["Mn", "2i", 0.3399, 0.3936, 0.0912], ["Si", "2i", 0.0633, 0.8619, 0.2323], ["Si", "2i", 0.2929, 0.677, 0.3695], ["Si", "2i", 0.3686, 0.1347, 0.7684], ["Si", "2i", 0.4622, 0.796, 0.7127], ["O", "2i", 0.0341, 0.2859, 0.9327], ["O", "2i", 0.109, 0.0753, 0.7065], ["O", "2i", 0.1258, 0.7661, 0.3452], ["O", "2i", 0.1939, 0.4619, 0.2561], ["O", "2i", 0.2775, 0.0712, 0.2678], ["O", "2i", 0.328, 0.6838, 0.5367], ["O", "2i", 0.3688, 0.941, 0.784], ["O", "2i", 0.4205, 0.6352, 0.7806], ["O", "2i", 0.4653, 0.1725, 0.6346], ["O", "2i", 0.4996, 0.3216, 0.9167]], "relaxed_in": "r²SCAN+U (U = 1.7 eV on Mn)", "before_relaxation": {"source": "a measured one from the Crystallography Open Database", "space_group": "P-1", "cell": {"a": 6.985, "b": 8.183, "c": 9.975, "alpha": 105.7, "beta": 99.51, "gamma": 114.58}, "sites": [["K", "2i", 0.1574, 0.2987, 0.4906], ["Na", "2i", 0.165, 0.6406, 0.9113], ["Mn", "2i", 0.3411, 0.3918, 0.0923], ["Si", "2i", 0.0645, 0.8654, 0.2308], ["Si", "2i", 0.2922, 0.6757, 0.3684], ["Si", "2i", 0.3691, 0.1372, 0.7679], ["Si", "2i", 0.4609, 0.7974, 0.7105], ["O", "2i", 0.0312, 0.2723, 0.9352], ["O", "2i", 0.1081, 0.0755, 0.7063], ["O", "2i", 0.1241, 0.7612, 0.3371], ["O", "2i", 0.1963, 0.4613, 0.2591], ["O", "2i", 0.2802, 0.0738, 0.2732], ["O", "2i", 0.3219, 0.6874, 0.5368], ["O", "2i", 0.3733, 0.9454, 0.7842], ["O", "2i", 0.4192, 0.6398, 0.7801], ["O", "2i", 0.4655, 0.1747, 0.6352], ["O", "2i", 0.4997, 0.3229, 0.9157]]}}, "notes_on_the_results": {"notes": ["Through its 7 O, Na shares edges with 1 Na, 3 Mn and 3 Si, and corners with 3 Si. Through its 5 O, Mn shares edges with 3 Na and 1 Mn, and corners with 5 Si. Through its 4 O, Si1 shares an edge with 1 Na, and corners with 1 Na, 1 Mn and 3 Si (Si–O–Si 136 to 151°). Through their 4 O, Si2 and Si4 each share an edge with 1 Na, and corners with 1 Mn and 3 Si (Si–O–Si 133 to 151°). Through its 4 O, Si3 shares corners with 2 Na, 2 Mn and 3 Si (Si–O–Si 133 to 137°). That count leaves out K.", "The formation energy is relative to bcc K, bcc Na, Mn's fitted energy, diamond Si and O₂'s fitted energy.", "The relaxed crystal is itself among the listed phases, one from the Materials Project, and the Materials Project or the COD lists a sample in its space group.", "Occupations of the d shells' natural orbitals, out of 1 for each spin, with U = 1.7 eV on Mn: Mn, majority 1.00 × 3, 0.99, 0.98 and minority 0.09, 0.06, 0.04, 0.03, 0.02.", "The band gap is direct, at Γ. The valence bands are as high at the zone-boundary point k = (0, 0.5, 0), to within 0.01 eV. Here k is in the reciprocal axes of the conventional cell."]}, "run_times": {"relaxation_and_ground_state": ["The learned potential PET-OMat, first guess at the structure, which DFT may not use (34 atoms): 13 s on 4 vCPUs (Intel Xeon).", "r²SCAN+U single point, 25 runs (spin-polarised): from 10 s (34 atoms, 24 k-points, light settings) to 86 s (34 atoms, 100 k-points) on 16 vCPUs (AMD EPYC), summing to 8.7 min.", "r²SCAN+U relaxation (34 atoms, 24 k-points, spin-polarised, 7 steps): 35 s on 16 vCPUs (AMD EPYC).", "r²SCAN+U single point with band energies, 2 runs (34 atoms, 100 k-points, spin-polarised): 1.8 min (bands at 30 k-points) and 3.2 min (bands at 106 k-points) on 16 vCPUs (AMD EPYC).", "Together these used 3.8 vCPU-hours."]}}